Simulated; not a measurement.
{"formula": "K2ScPaSe4", "space_group": "P2/m", "property": "magnetic ground state among collinear orders", "method": {"name": "r²SCAN+rVV10", "program": "dft", "known_error": "On compounds of Ce, Yb and the actinides in our tests, it told rightly whether a magnet has a net moment or is an antiferromagnet in 29 of 41, and gave moments to 30 of 43 that have no magnetic order. Its competing phases and elements may have used any of our builds. Put on one zero, their energies agreed within 0.13 meV per atom in nine of ten, but about one magnetic run in fifty ended in another state."}, "notes": ["The moments are spins alone, and a site's is that within a sphere whose radius is about 0.4 of its atom's shortest bond.", "The values with spin–orbit coupling rest on a further run, with no atom moved and the spins started along c. All the others leave it out.", "Few compounds of Pa have been made, so a missing competing phase is likelier than usual.", "A partly filled 5f shell has several states in r²SCAN, and a calculation can end in one that is up to 0.1 eV per atom above the lowest, with another gap and another ranking of the magnetic orders.", "The moments on protactinium are the spins alone, without the orbital moment, which opposes the spin and is usually as large or larger. The real moments on protactinium, and their order, may be quite different, or they may vanish.", "r²SCAN puts the filled 5f levels of protactinium too high and the empty ones too low, which can close a gap.", "r²SCAN+rVV10 can give a metal moments that are too large, or that the real one lacks, and can choose the wrong order."], "caution": "Some of these results are doubtful; see the notes after them.", "values": {"magnetic_order": "antiferromagnetic", "kind_of_order_is_decided_in_this_method": true, "net_moment_μB_per_formula_unit": 0.0, "site_moments_μB": {"Sc": [0.22, -0.22], "Pa": [1.17, -1.17]}, "with_spin_orbit": {"sizes_of_spin_moments_μB": {"Sc": 0.22, "Pa": 1.06}}, "without_it_on_the_same_k_points": {"sizes_of_spin_moments_μB": {"Sc": 0.21, "Pa": 1.17}}, "list_of_orders": [{"order": "the ground state's order (spins opposed in none of the Pa–Pa pairs at 4.04 Å, none at 7.09 Å and all at 7.98 Å)", "energy_meV_per_magnetic_atom": -5.6}, {"order": "parallel spins", "energy_meV_per_magnetic_atom": 0}, {"order": "spins opposed in none of the Pa–Pa pairs at 4.04 Å, half at 7.09 Å and all at 7.98 Å", "energy_meV_per_magnetic_atom": 10.9}, {"order": "spins opposed in none of the Pa–Pa pairs at 4.04 Å, all at 7.09 Å and none at 7.98 Å", "energy_meV_per_magnetic_atom": 24}, {"order": "spins opposed in all of the Pa–Pa pairs at 4.04 Å, none at 7.09 Å and none at 7.98 Å", "energy_meV_per_magnetic_atom": 111}]}, "structure": {"cell": {"a": 7.093, "b": 4.043, "c": 7.982, "beta": 106.68}, "sites": [["K", "1a", 0, 0, 0], ["K", "1e", 0.5, 0.5, 0], ["Sc", "1f", 0, 0.5, 0.5], ["Pa", "1g", 0.5, 0, 0.5], ["Se", "2m", 0.2234, 0, 0.702], ["Se", "2n", 0.2493, 0.5, 0.2874]], "relaxed_in": "r²SCAN+rVV10", "starting_structure": "a calculated one from the Alexandria database"}, "ground_state": {"method": "r²SCAN+rVV10", "program": "dft", "energy_above_hull_meV_per_atom": 33}, "notes_on_the_results": {"notes": ["By their coarse meshes of k-points, the list's energies can be several meV off.", "Spins are parallel out to 7.09 Å, and opposed in all of the Pa–Pa pairs at 7.98 Å and in none at 8.09 Å. The spins form alternating (001) layers, 7.6 Å apart.", "This is the lowest state found from ten collinear starts. The list's distances and energies, per Pa, are from rougher runs with fewer k-points, on the structure relaxed from parallel spins. With the full k-points, and relaxed only where that promised a gain, this state lies 4.6 meV per Pa below parallel spins. Relaxing this order promised next to no gain, so its structure is the one to which the parallel start relaxed. The list leaves out further states, from +28 up."]}}